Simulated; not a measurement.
{"formula": "Cs2CuBr7", "space_group": "I4/mmm", "property": "effective masses", "method": {"name": "r²SCAN+rVV10 without spin–orbit coupling or phonons, as the bare bands' conductivity masses, averaged over each edge's carriers at 300 K", "program": "The DFT code and BoltzTraP2 26.3.1"}, "notes": ["A carrier's mass is the harmonic mean over directions.", "The distance to the next band is the least at one k-point, among the states within 0.1 eV of the edge.", "Values are capped at 50 mₑ. A heavier mass is only rough, and the interpolation's noise can make it far too light.", "Coordinates of k are in the reciprocal axes of the conventional cell.", "The remaining notes are on the crystal's structure and ground state.", "r²SCAN+rVV10 puts Cu's and Ag's filled d levels too high, so such a compound's gap is typically 1 to 2 eV too narrow, and can close."], "caution": "Some of these results are doubtful; see the notes after them.", "structure": {"cell": {"a": 7.82, "c": 11.05}, "sites": [["Cs", "4d", 0, 0.5, 0.25], ["Cu", "2a", 0, 0, 0], ["Br", "2b", 0, 0, 0.5], ["Br", "4e", 0, 0, 0.2697], ["Br", "8h", 0.2118, 0.2118, 0]], "relaxed_in": "r²SCAN+rVV10", "starting_structure": "a calculated one from the Alexandria database"}, "values": {"electron_mass_mₑ": 0.3, "electron_masses_by_direction_mₑ": {"in the ab plane": 0.2, "along c": "over 50"}, "electron_density_of_states_mass_mₑ": 1.3, "effective_density_of_conduction_states_at_300_K_per_cm3": 3.6e+19, "conduction_bottom_at": "zone-boundary point k = (0.5, 0.5, 0)", "distance_to_the_next_conduction_band_eV": 1.43, "hole_mass_mₑ": 1.6, "hole_masses_by_direction_mₑ": {"in the ab plane": 1.1, "along c": 14}, "hole_density_of_states_mass_mₑ": 7.8, "effective_density_of_valence_states_at_300_K_per_cm3": 5.5e+20, "valence_top_at": "near k = (0.18, 0.18, 0.99)", "distance_to_the_next_valence_band_eV": 0.0}, "ground_state": {"method": "r²SCAN+rVV10", "program": "dft", "energy_above_hull_meV_per_atom": 11, "magnetic_order": "none"}, "notes_on_the_results": {"notes": ["Electrons, whose edge lies at the zone-boundary point k = (0.5, 0.5, 0): 0.20 mₑ in the ab plane and 2500 along c, with a harmonic mean of 0.30. Their density-of-states mass, with all bands and valleys, is 1.26 mₑ. At the edge's own wavevector, the next band lies 1.53 eV higher. Among the states within 0.1 eV of the edge, that vertical distance falls to about 1.43 eV.", "HSE06 puts the conduction bottom at zone-boundary point k = (0.5, 0.5, 0.5), so the electrons' masses may differ from these.", "HSE06 puts the valence top at zone-boundary point k = (0.5, 0.5, 0.5), so the holes' masses may differ from these.", "The gap of these bands, 0.59 eV, is well under HSE06's with spin–orbit coupling, 1.14, so a light band's mass is probably too light."], "on_the_method": {"known_error": "These bands' gap is far from HSE06's, which our tests don't cover, and a light band's mass can then be off by a factor of two or more."}}, "run_times": {"this_property": ["r²SCAN+rVV10 single point with band energies, 2 runs (10 atoms, 75 k-points): 13 s (bands at 2 k-points) and 19 s (bands at 27 k-points) on 4 vCPUs (Intel Xeon).", "r²SCAN+rVV10 single point with band energies, 5 runs (10 atoms, 75 k-points): from 7 s (bands at 163 k-points) to 34 s (bands at 320 k-points) on 16 vCPUs, summing to 91 s.", "BoltzTraP2, band interpolation and Boltzmann transport (10 atoms, 6 bands, 650 irreducible k-points): 14 s on 4 vCPUs (AMD EPYC).", "Together these used 27 vCPU-minutes."]}}